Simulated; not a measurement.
{"formula": "RaHg4F12", "space_group": "Im-3m", "property": "band gap", "method": {"name": "HSE06, without phonons or spin–orbit coupling, but for the values that name the coupling", "program": "dft", "known_error": "In our tests HSE06 closed several narrow gaps, of up to 0.3 eV, and an optical one of 0.75 eV. A zero can also be false where the real crystal has a lower symmetry."}, "notes": ["The calculation keeps the crystal's symmetry, so it could miss a gap that needs orbitals or charges to order, or atoms to pair.", "The remaining notes are on the crystal's structure and ground state.", "Nearly all the compounds of Ra from which the hull is built are copies of like elements' compounds, so a missing competing phase is likelier than usual."], "caution": "The crystal's structure or ground state is in some doubt; see the notes after the results.", "structure": {"cell": {"a": 8.806}, "sites": [["Ra", "2a", 0, 0, 0], ["Hg", "8c", 0.25, 0.25, 0.25], ["F", "24h", 0, 0.2319, 0.2319]], "relaxed_in": "r²SCAN", "starting_structure": "a guess, made by putting other elements into another crystal's structure, with its cell estimated from like compounds, by learned potentials and a fit to DFT's volumes"}, "values": {"band_gap_eV": 0.0, "band_gap_with_spin_orbit_eV": 0.0}, "ground_state": {"method": "r²SCAN", "program": "dft", "energy_above_hull_meV_per_atom": 37, "band_gap_eV": 0.0, "band_gap_with_spin_orbit_eV": 0.0, "magnetic_order": "none"}, "notes_on_the_results": {"notes": ["When HSE06 is made self-consistent with spin–orbit coupling, there is still no gap.", "The remaining notes are on the crystal's structure and ground state.", "The crystal's relaxation began in space group Im-3 with 17 atoms in the primitive cell, and ended within 0.03 Å of the higher symmetry of space group Im-3m.", "The ground state's Fermi level lies about 0.4 eV below a gap of about 1.7 eV, with 2 holes between them for every 17 atoms.", "By the formula's charges, there are holes on its Hg or its anions, which r²SCAN may spread too far. So the real crystal may have moments or a gap, as most other salts with such holes do in our calculations."]}, "run_times": {"this_property": ["HSE06 single point with band energies (17 atoms, 32 k-points, bands at 1 k-point): 13 s on 32 vCPUs (AMD EPYC).", "r²SCAN+SOC single point with band energies (17 atoms, 5×5×5 k-mesh, with a search for the band edges over many further k-points): 3.4 min on 16 vCPUs (Intel Xeon).", "HSE06+SOC single point (17 atoms, 32 k-points): 2.7 min on 32 vCPUs (AMD EPYC).", "Together these used 2.5 vCPU-hours."]}}